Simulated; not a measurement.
{"formula": "SrHf(BO3)2", "space_group": "R-3", "property": "large polarons", "method": {"name": "r²SCAN, by Fröhlich's model and Feynman's solution of it, from the band masses, the Born charges and the vibrations at Γ", "program": "dft", "known_error": "In our tests on six simple semiconductors and halides, the electrons' coupling lay within 20% of the value that follows from measurements in five (listed by Devreese, arXiv:cond-mat/0004497) and was half of it in CuCl (whose measured phonon we took from memory), and holes, edges of d or f bands and compounds of Pb, Bi or Po weren't tested."}, "notes": ["Spin–orbit coupling is left out. Where an edge is made of the levels of Hf, other than s levels, it can change that carrier's mass severalfold, and the other values change with the mass.", "Masses are in electron masses, at the polar phonons' energy from each band edge, and α is the Fröhlich coupling. The model leaves out short-range forces, which can trap a carrier whatever its α.", "Here k is in the reciprocal vectors of the cell that is given.", "The remaining notes are on the crystal's structure and ground state.", "The gap in r²SCAN is typically 20 to 30% too narrow, by our tests."], "values": {"electron_frohlich_coupling": 4.42, "electron_polaron_binding_meV": 291, "electron_polaron_mass_m_e": 4.7, "hole_frohlich_coupling": 5.1, "hole_polaron_binding_meV": 339, "hole_polaron_mass_m_e": 9.5, "mean_longitudinal_polar_phonon_meV": 63}, "structure": {"cell": {"a": 5.033, "c": 16.597}, "sites": [["Sr", "3a", 0, 0, 0], ["Hf", "3b", 0, 0, 0.5], ["B", "6c", 0, 0, 0.2395], ["O", "18f", 0.0361, 0.4272, 0.9075]], "relaxed_in": "r²SCAN", "starting_structure": "a calculated one, made by putting other elements into a structure from the Materials Project or the Crystallography Open Database and relaxing it with the learned potential PET-OMat"}, "ground_state": {"method": "r²SCAN", "program": "dft", "energy_above_hull_meV_per_atom": 0, "magnetic_order": "none"}, "notes_on_the_results": {"notes": ["ε∞ is 3.13 and ε₀ is 10.8, and 1/ε∞ − 1/ε₀, as a mean over directions, is 0.227. The longitudinal polar modes that screen most lie between 26 and 172 meV. One mean stands for them only roughly.", "Electrons, at the zone-boundary point k = (0, 0, 1.5): the conductivity mass is 1.5, and α uses ⟨√m⟩² = 1.5. Summed over the polar modes, α is 4.42, and with a mean phonon of 62 meV the length √(ħ/2mω) is 6.4 Å. The polaron is bound by 291 meV, and its mass is 4.7. Another valley at the zone-boundary point k = (0, 0.5, 1), 0.06 eV further from the gap, is left out.", "Holes, at the zone-boundary point k = (0, 0.5, 1): the conductivity mass is 2.1, and α uses ⟨√m⟩² = 2.0. Summed over the polar modes, α is 5.10, and with a mean phonon of 62 meV the length √(ħ/2mω) is 5.6 Å. The polaron is bound by 339 meV, and its mass is 9.5. By direction and band, the masses run from about 1.2 to 4.9 or more, so one mass stands for them only roughly. So heavy a carrier, with so short a length, may really be a small polaron, which this model doesn't describe. The band is no ellipsoid, and by a rough estimate its warping could change the polaron's mass by a tenth to a fifth. Another valley at Γ, 0.10 eV further from the gap, is left out.", "Each band within 0.12 eV of an edge is calculated out to 0.4 Å⁻¹ from it, and interpolated smoothly between the calculated directions. The conductivity mass is from the carriers' mean squared speed in those bands, by Boltzmann's weights. Their kT is set to two fifths of the phonons' energy, so that a parabolic band's current would be carried at that energy.", "For the coupling and the range of masses, a band is taken as a parabola in each direction, which understates α and the polaron's mass where it flattens further out. Where it doesn't reach the phonons' energy, the parabola is fitted where it comes nearest to that, and is rough. In the coupling, a split-off band counts by its Boltzmann factor at 300 K, or is left out if it's over 0.04 eV away and flat in some direction. A polaron's mass is the conductivity mass times the factor that Feynman's whole solution gives for the ellipsoid that best fits its band."]}, "run_times": {"this_property": ["r²SCAN DFPT Γ-point phonons, permittivity and Born charges with their ground state (10 atoms, 81 k-points, further k-points of its own for the field's response): 15 s on 16 vCPUs (AMD EPYC).", "r²SCAN single point with band energies, 4 runs (10 atoms, 81 k-points): from 5 s (bands at 10 k-points) to 11 s (bands at 77 k-points) on 4 vCPUs (AMD EPYC), summing to 29 s.", "r²SCAN single point with band energies (10 atoms, 81 k-points, bands at 189 k-points): 7 s on 16 vCPUs (AMD EPYC).", "Together these used 7.8 vCPU-minutes."]}}